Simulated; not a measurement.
{"formula": "YNiGaAl3", "space_group": "Cmcm", "property": "optical response and colour of a metal", "method": {"name": "r²SCAN", "program": "dft", "known_error": "In our tests on 21 metals, its reflectance near 633 nm missed the measured one by 4 percentage points in the median, but by 19 to 28 in copper, TiN and AuAl₂, and in an earlier test by 38 in VN."}, "notes": ["The spectrum is that of independent particles, without local fields or spin–orbit coupling. The free electrons' damping isn't calculated, but taken as 0.1 eV. The transitions between bands are smeared by 0.1 eV, and their lifetimes, which would smooth peaks and dips, are left out.", "A reflectance is a flat surface's at normal incidence, and the colour is that of its mirror reflection in daylight. They and ε are means over polarisations. The film is free-standing and has that mean ε, and the sunlight is AM1.5G. The sphere is far smaller than the wavelength, and a value for a range is a mean over photon energy. The dip is the lowest clear local minimum from 390 to 750 nm, and its place is only rough.", "The lowest plasmon is taken as the first energy at which ε₁ rises through zero with an ε₂ under 2, or under 5 if that zero is sharp. The strongest peak of energy loss can lie far higher. Over 8 eV ε₁ often grazes zero, so the plasmon can be many eV wide, and another zero could have counted. Its energy hasn't been tested against measurement."], "values": {"unscreened_plasma_energy_of_free_electrons_eV": 4.38, "least_unscreened_plasma_energy_over_polarisations_eV": 2.97, "polarisation_of_plasmon_and_onset": "along a", "lowest_plasmon_eV": 15.15, "interband_onset_eV": null, "reflectance_percent": {"450 nm": 57, "550 nm": 56, "633 nm": 58, "650 nm": 58}, "permittivity_at_633_nm": {"ε1": -0.95, "ε2": 24}, "dip_in_reflectance": {"wavelength_nm": 420, "reflectance_percent": 55}, "interband_ε2": {"0.5 eV": 68, "0.75 eV": 41, "1 eV": 33, "1.25 eV": 31, "1.5 eV": 29, "2 eV": 23, "3 eV": 18, "5 eV": 8.2}, "plasmonic_quality_−ε1/ε2_at_633_nm": 0.04, "colour_CIELAB": {"L*": 80, "a*": 1, "b*": 0, "C*": 1}, "sunlight_absorbed_by_an_opaque_piece_percent": 39, "daylight_through_a_10_nm_film_percent": 19, "width_of_hyperbolic_range_eV": 0.0, "absorption_of_a_small_sphere_in_water_um2_per_um3": {"400 to 700 nm": 12, "700 to 1350 nm": 4.6}, "mean_interband_ε2_from_800_to_2500_nm": 37}, "structure": {"cell": {"a": 4.041, "b": 15.302, "c": 6.587}, "sites": [["Y", "4c", 0, 0.3829, 0.25], ["Ni", "4c", 0, 0.7251, 0.25], ["Ga", "4c", 0, 0.5739, 0.25], ["Al", "4a", 0, 0, 0], ["Al", "8f", 0, 0.1898, 0.0528]], "relaxed_in": "r²SCAN", "starting_structure": "a calculated one from the Open Quantum Materials Database"}, "ground_state": {"method": "r²SCAN", "program": "dft", "energy_above_hull_meV_per_atom": 42, "magnetic_order": "none"}, "notes_on_the_results": {"notes": ["The free electrons' plasma energy is 4.38 eV (5.3 along a, 3.0 along b and 4.6 along c). The plasmon is given for light polarised along a, where the crystal conducts best. That polarisation's ε₁ first rises through zero at 1.87 eV, but with an ε₂ of 21 that is too damped to count as a plasmon. The lowest zero that is sharp, or has little loss, is the plasmon at 15.15 eV.", "For light polarised along a, the ε₂ of the transitions between bands is already over 1 at 0.3 eV, the lowest energy that is looked at, so no onset is given. A clear window, in which it stays under 1 just above the plasmon, is looked for only where the plasmon lies under 5 eV.", "At 633 nm, by axis, ε is −0.08 + 22i along a, 2.5 + 27i along b and −5.3 + 23i along c. Depending on the polarisation, it reflects 55% along a, 57% along b and 61% along c, a contrast of 5 points by the unrounded values.", "The absorption of a small sphere of it in water has no strong, clear peak between 0.5 and 5 eV, but rises to 64 μm² per μm³ by 5 eV. The sphere's plasmon needs ε₁ near −3.5 and a small ε₂.", "From 0.57 eV to 2.42 eV, ε₁ is negative for one polarisation and positive for another, and that is the widest of several such stretches. But to count as hyperbolic it has to be larger in size than ε₂ in both, and no such range is 0.05 eV wide. Within that stretch it comes nearest at 0.88 eV, where ε is −32 + 33i along a, 14 + 40i along b and −20 + 39i along c."]}, "run_times": {"this_property": ["r²SCAN single point with independent-particle optics (12 atoms, 360 k-points, 180-point k-mesh for the optics, 133 bands, k·p interpolation between the k-points): 2.2 min on 4 vCPUs (Intel Xeon)."]}}